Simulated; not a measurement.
{"formula": "NiB", "space_group": "Cmcm", "property": "relaxed structure and formation energy", "method": {"name": "r²SCAN", "program": "dft", "known_error": "On alloys and other crystals with few anions or none in our tests, it missed measured formation enthalpies by 0.05 eV per atom and volumes by 1.5% on average."}, "notes": ["A learned potential took the relaxation's first steps, and DFT finished it. No distortion of lower symmetry was looked for, except any that an order of spins or orbitals brings, so the crystal may be unstable against one.", "The hull is built from a list of measured and predicted phases of these elements, in the same method. Most of those were relaxed by a learned potential and then loosely by DFT, which in a few left the potential's cell as it was.", "In our tests the cohesive energies of 22 transition metals missed by 0.4 eV per atom on average, and a compound carries its elements' errors in proportion.", "The states at the Fermi level are averaged over about 0.1 eV.", "The formation energy is relative to ferromagnetic fcc Ni and α-rhombohedral B."], "values": {"formation_energy_eV_per_atom": -0.245, "energy_above_hull_meV_per_atom": 2, "cohesive_energy_eV_per_atom": 5.67, "band_gap_eV": 0.0, "states_at_fermi_level_per_eV_per_atom": 0.26, "unenhanced_sommerfeld_coefficient_mJ_per_K2_per_mol_of_atoms": 0.61, "density_g_per_cm3": 7.31, "volume_Å3_per_atom": 7.9, "magnetic_order": "none", "dimensions_of_bonding": 3, "is_polar": false, "nearest_neighbours_Å": {"B–B": 1.78, "Ni–B": 2.09}, "neighbours": {"Ni": "7 B (1 at 2.09, 2 at 2.14 and 4 at 2.16 Å) and 6 Ni (4 at 2.57 and 2 at 2.61 Å)", "B": "2 B at 1.78 Å (112° apart) and 7 Ni (1 at 2.09, 2 at 2.14 and 4 at 2.16 Å)"}, "lowest_mixture_of_other_formulas": [{"formula": "Ni4B3", "space_group": "Pnma", "share_of_atoms": 0.875, "formation_energy_eV_per_atom": -0.283, "structure_is_from": "the Materials Project"}, {"formula": "B", "share_of_atoms": 0.125}], "energy_above_that_mixture_meV_per_atom": 2}, "measured": ["Measured at an unlisted temperature: a = 2.925 Å, b = 7.396 Å and c = 2.966 Å (Wyckoff, Crystal Structures, volume 1, 1963; COD 9008947). The relaxed volume is 1.5% smaller. In the measured cell, the relaxed fractional coordinates put every atom within 0.06 Å of its measured place.", "Measured: band gap 0 eV (metallic, no gap).", "Measured: density 7.13 g/cm³ (CrB type).", "Measured: formation enthalpy -46 kJ/mol (quoted from thermochemical reference data).", "Measured: formation enthalpy -46.4 kJ/mol (orthorhombic, 298 K).", "Measured: volume 8.02 Å³/atom (diffraction)."], "structure": {"cell": {"a": 2.917, "b": 7.308, "c": 2.964}, "sites": [["Ni", "4c", 0, 0.1467, 0.25], ["B", "4c", 0, 0.432, 0.25]], "relaxed_in": "r²SCAN", "before_relaxation": {"source": "a measured one from the Crystallography Open Database", "space_group": "Cmcm", "cell": {"a": 2.925, "b": 7.396, "c": 2.966}, "sites": [["Ni", "4c", 0, 0.146, 0.25], ["B", "4c", 0, 0.44, 0.25]]}}, "notes_on_the_results": {"notes": ["Another structure of this formula, one built by analogy with a form of FeB, in space group Pnma, lies 8 meV per atom above the crystal.", "The relaxed crystal is itself among the listed phases, one from the Materials Project, and the Materials Project or the COD lists a sample in its space group.", "No lower state came from starting with parallel spins."]}, "run_times": {"relaxation_and_ground_state": ["r²SCAN single point, 4 runs (4 atoms): from 3 s (960 k-points, light settings) to 24 s (960 k-points, spin-polarised, light settings) on 4 vCPUs (Intel Xeon 6975P-C), summing to 43 s.", "r²SCAN relaxation (4 atoms, 1,200 k-points, 8 steps): 42 s on 4 vCPUs (Intel Xeon Platinum 8259CL).", "r²SCAN relaxation (4 atoms, 6,600 k-points, 9 steps): 59 s on one H100 GPU.", "r²SCAN single point with band energies (4 atoms, 1,440 k-points, bands at 1,002 k-points): 9 s on 4 vCPUs (AMD EPYC).", "Together these used 6.3 vCPU-minutes and 59 s of an H100."]}}